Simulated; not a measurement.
{"formula": "LaAu2Al3", "space_group": "P6/mmm", "property": "plasma frequency and Fermi velocity", "method": {"name": "r²SCAN", "program": "The DFT code and BoltzTraP2 26.3.1", "known_error": "In our tests on 28 metals, its plasma frequencies missed the measured ones by 13% in the median and were mostly too high, most of all in the magnets Fe and FeSn, at 1.7 and 2.6 times the measured."}, "notes": ["BoltzTraP2 interpolated the bands from 152 irreducible k-points. The sums over the Fermi surface are at 300 K, without spin–orbit coupling. The plasma frequency is Drude's, unscreened. All electrons are taken to have one mean free path λ, which isn't calculated. Correlations that make electrons heavier are left out."], "structure": {"cell": {"a": 5.643, "c": 4.28}, "sites": [["La", "1a", 0, 0, 0], ["Au", "2c", "1/3", "2/3", 0], ["Al", "3g", 0.5, 0, 0.5]], "relaxed_in": "r²SCAN", "starting_structure": "a calculated one from the Alexandria database"}, "values": {"plasma_frequency_eV": 5.5, "rms_fermi_velocity_1e5_m_per_s": 9.07, "resistivity_times_mean_free_path_1e-16_ohm_m2": 15.2, "lowest_plasma_frequency_eV": 5.2, "highest_plasma_frequency_eV": 5.64, "resistivity_times_mean_free_path_along_best_axis_1e-16_ohm_m2": 14.0, "resistivity_times_mean_free_path_along_worst_axis_1e-16_ohm_m2": 18.2}, "ground_state": {"method": "r²SCAN", "program": "dft", "energy_above_hull_meV_per_atom": 46, "magnetic_order": "none"}, "notes_on_the_results": {"notes": ["The plasma frequency is 5.64 eV in the ab plane and 5.20 along c, with a root mean square of 5.50. On their own k-mesh, these sums have 0.28 states per eV and atom at the Fermi level.", "The resistivity times λ is 14.0 × 10⁻¹⁶ Ω m² in the ab plane and 18.2 along c, with a harmonic mean of 15.2.", "The remaining notes are on the crystal's structure and ground state.", "Another structure of this formula, one from Alexandria in space group C2/m, lies 13 meV per atom below the crystal."]}, "run_times": {"this_property": ["r²SCAN single point with band energies, 2 runs (6 atoms, 441 k-points): 10 s (bands at 60 k-points) and 12 s (bands at 152 k-points) on 4 vCPUs (Intel Xeon).", "r²SCAN single point with band energies (6 atoms, 441 k-points, bands at 320 k-points): 5 s on 16 vCPUs (AMD EPYC).", "BoltzTraP2, band interpolation and Boltzmann transport, 2 runs (6 atoms): 9 s (3 bands, 60 irreducible k-points) and 10 s (4 bands, 152 irreducible k-points) on 4 vCPUs (Intel Xeon).", "Together these used 4.1 vCPU-minutes."]}}